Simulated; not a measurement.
{"formula": "WO3", "space_group": "P2_12_12_1", "property": "band gap under pressure", "method": {"name": "r²SCAN, from cells of slightly less and more volume with the shape and atoms relaxed, at 0 K", "program": "dft", "known_error": "In our tests of r²SCAN on nine mostly stiff crystals without moments, the gap's dE/d ln V was on average 1.0 eV from the measured one and its dE/dP 7 meV per GPa, though a soft crystal's error per GPa can be many times that."}, "notes": ["The slopes leave out spin–orbit coupling, which can change them.", "The remaining notes are on the crystal's structure and ground state.", "The gap in r²SCAN is typically 20 to 30% too narrow, by our tests."], "values": {"gap_slope_with_pressure_meV_per_GPa": 80.8, "gap_slope_with_log_volume_eV": -3.33, "least_direct_gap_slope_with_log_volume_eV": -3.42, "hydrostatic_bulk_modulus_GPa": 41.2}, "measured": ["Measured on WO3 (P21/c): bulk modulus 27 GPa."], "structure": {"cell": {"a": 5.196, "b": 5.287, "c": 7.736}, "sites": [["W", "4a", 0.2348, 0.0028, 0.0361], ["O", "4a", 0.0364, 0.2873, 0.0329], ["O", "4a", 0.0306, 0.2789, 0.467], ["O", "4a", 0.1845, 0.0078, 0.7559]], "relaxed_in": "r²SCAN", "starting_structure": "a calculated one from the Alexandria database"}, "ground_state": {"method": "r²SCAN", "program": "dft", "energy_above_hull_meV_per_atom": 0, "band_gap_eV": 2.23, "band_gap_with_spin_orbit_eV": 2.18, "magnetic_order": "none"}, "notes_on_the_results": {"notes": ["With 2% less and more volume (steps of 0.02 in ln V), and the shape and atoms relaxed, the pressure changes by +0.85 and −0.80 GPa, which is a bulk modulus of 41.2 GPa. Each 1% of volume changes a by 0.48%, b by 0.19% and c by 0.32%.", "The r²SCAN gap changes by +65 meV when squeezed and by −69 meV when stretched, so dE/d ln V is −3.33 eV and dE/dP is 80.8 meV per GPa.", "The least direct gap changes by +68 meV when squeezed and by −69 meV when stretched, so its dE/d ln V is −3.42 eV and its dE/dP is 83.0 meV per GPa."]}, "run_times": {"this_property": ["r²SCAN relaxation in a fixed cell, 8 runs (16 atoms, 200 k-points): from 20 s (5 steps) to 38 s (6 steps) on 16 vCPUs, summing to 3.5 min.", "r²SCAN single point with band energies, 3 runs (16 atoms): from 22 s (54 k-points, bands at 44 k-points) to 25 s (54 k-points, bands at 56 k-points) on 4 vCPUs (AMD EPYC), summing to 70 s.", "Together these used 61 vCPU-minutes."]}}